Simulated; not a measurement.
{"material": "amorphous Be₀.₉Si₀.₁O₁.₁ on monolayer WS₂", "family": "amorphous insulators on monolayer channels", "design": {"channel": "WS2", "host": "Be", "guest": "Si", "share": 0.1, "nitrogen": 0}, "what": "one periodic stack of amorphous Be₀.₉Si₀.₁O₁.₁ and monolayer WS₂, with two interfaces", "formula": "Be68W12H8O88S24Si8", "method": "A stack is periodic, with one perfect trigonal prismatic sheet of 12 formula units between the two faces of a film of the insulator. The film was melted and quenched alone by the learned potential PET-MAD, with every mass set to 25 u, and four hydrogens on each face, which extra anions balance (two H₂O in an oxide). Restraints kept it within 21 Å, the anions apart, and each hydrogen on an anion near its face. That potential, with D3's dispersion, laid the sheet on the film and set the stack's height. Then r²SCAN+rVV10 relaxed its atoms for up to about eight steps at Γ, and r²SCAN at one other k-point lined up the sheet and the film's middle by the potentials at their atoms. The insulator's edges are medians over 6 cells of the glass alone, which PET-MAD quenched and r²SCAN relaxed. They are from PBE0 with 1/ε∞ of exact exchange, in one snapshot of PET-MAD's zero-point and 300 K vibrations. The sheet is cut from the 2H crystal, as r²SCAN+rVV10 relaxes that. Its edges are the free sheet's in HSE06, each moved as spin–orbit coupling moves r²SCAN's. The code is our DFT code, but for the crystal, the spin–orbit shifts and the glass's ε∞, which are VASP's.", "check_against_measurements": {"summary": "This method failed its check, against 20 barriers for holes by photoemission on MoS₂ and WS₂ of one or more layers. A change of insulator was 1.31 eV off (root mean square), where 0.5 was allowed and predicting no change gives 1.28. The values were 1.0 eV off, and the worst, one each of TiO₂ and ZnO, 2.5 eV. Three changes of channel on silica were 0.95 eV off, against 0.57. Six conduction edges by internal photoemission were from 0.4 eV too low to 1.4 eV too high. These figures are from before hydrogen was tethered to the anions in the melt. The channel's gap, which the barrier for electrons subtracts, is unchecked, as are the density, the permittivity and the bonds.", "properties": {}}, "caveats": ["The barriers rest on the dipoles of the film's faces, which the potential and the assumed amount of hydrogen set, and the standard errors leave that out. The potential feels no long-range field, and nothing keeps a film unpolarised. So a stack's barriers are for the film's middle, between faces whose own can differ by 2 eV. An insulator that is grown on a sheet may meet it quite differently, and its screening of the sheet's gap isn't included.", "A stack has a gap if r²SCAN gives it over 0.3 eV at its one k-point. The others are averaged in, and the mean is unsound if they are the majority.", "By our own rule, a cell is partly crystallised if its cations' strongest Bragg peak is over half a perfect crystal's. Glassy ones have 0.15 to 0.4 of it, and some lie between.", "The hybrid's gaps of these glasses can miss those of real films by about 2 eV either way. Silica's is 9.9 eV against a measured 8.9 (Afanas'ev and Stesmans, 2000).", "The quick quench leaves defects in some films, such as molecules of water, or silicon with under four anions."], "this_stack": {"electron_barrier_ev": 3.385, "hole_barrier_ev": 3.008, "r2scan_gap_at_one_k_point_ev": 2.475}, "mean_of_all_stacks": {"electron_barrier_ev": 3.267, "hole_barrier_ev": 3.126, "percent_with_a_gap": 100.0}, "partly_crystallised": false, "strongest_bragg_peak_of_the_cations": 0.143, "closest_pair_across_without_hydrogen": {"atoms": "S–Be", "angstrom": 2.75}, "hydrogens_on_no_anion": 0, "oxygens_with_two_or_more_hydrogens": 0, "silicons_with_under_four_anions": 0, "quench_ps": 15.0, "structure_from_learned_potential": {"lattice_angstrom": [[10.97, 0.0, 0.0], [-5.485, 9.5, 0.0], [0.0, 0.0, 26.321]], "sites_fractional": [["W", 0.1918, 0.7164, 0.0638], ["S", 0.8583, 0.3823, 0.0038], ["S", 0.8579, 0.3827, 0.1226], ["W", 0.3591, 0.05, 0.0644], ["S", 0.0259, 0.7162, 0.004], ["S", 0.024, 0.7163, 0.1226], ["W", 0.192, 0.217, 0.064], ["S", 0.8597, 0.8831, 0.0032], ["S", 0.857, 0.8829, 0.1209], ["W", 0.3585, 0.5492, 0.0632], ["S", 0.0264, 0.2172, 0.0042], ["S", 0.0235, 0.2151, 0.1226], ["W", 0.5247, 0.8823, 0.0634], ["S", 0.1915, 0.5499, 0.0042], ["S", 0.1916, 0.5492, 0.1227], ["W", 0.5251, 0.3824, 0.0634], ["S", 0.1939, 0.0521, 0.0054], ["S", 0.19, 0.0488, 0.1232], ["W", 0.6912, 0.7153, 0.0622], ["S", 0.3579, 0.3818, 0.0041], ["S", 0.3591, 0.3836, 0.123], ["W", 0.8585, 0.0499, 0.0625], ["S", 0.5242, 0.7159, 0.0035], ["S", 0.526, 0.7158, 0.1222], ["W", 0.6914, 0.2159, 0.0633], ["S", 0.3584, 0.8841, 0.0053], ["S", 0.3584, 0.8821, 0.1234], ["W", 0.858, 0.549, 0.0631], ["S", 0.5241, 0.215, 0.0042], ["S", 0.5261, 0.2171, 0.1232], ["W", 0.0252, 0.8828, 0.0629], ["S", 0.6915, 0.5483, 0.0035], ["S", 0.6921, 0.5507, 0.1223], ["W", 0.0244, 0.3824, 0.0634], ["S", 0.6911, 0.0491, 0.0037], ["S", 0.6924, 0.0491, 0.1222], ["O", 0.6971, 0.2446, 0.5295], ["Si", 0.6528, 0.679, 0.6556], ["Be", 0.6637, 0.3645, 0.7839], ["O", 0.5758, 0.2706, 0.6829], ["O", 0.0401, 0.7122, 0.8449], ["O", 0.4581, 0.2051, 0.5099], ["Be", 0.3967, 0.7521, 0.443], ["O", 0.3947, 0.6246, 0.4058], ["Be", 0.9315, 0.4566, 0.647], ["Be", 0.4057, 0.27, 0.3765], ["O", 0.518, 0.8576, 0.8461], ["O", 0.2811, 0.7127, 0.4874], ["O", 0.9718, 0.0967, 0.6401], ["Be", 0.1177, 0.612, 0.4986], ["O", 0.3162, 0.3538, 0.399], ["O", 0.3959, 0.8618, 0.4034], ["Be", 0.3368, 0.1207, 0.4695], ["Be", 0.165, 0.372, 0.5062], ["O", 0.8206, 0.6128, 0.3984], ["Be", 0.8399, 0.1127, 0.6553], ["Be", 0.0036, 0.6867, 0.603], ["Be", 0.443, 0.1547, 0.6583], ["Si", 0.3914, 0.9143, 0.6963], ["O", 0.0442, 0.5808, 0.7546], ["O", 0.2917, 0.4867, 0.3102], ["Be", 0.7832, 0.7209, 0.3765], ["O", 0.958, 0.0916, 0.4187], ["Be", 0.0056, 0.1907, 0.8673], ["O", 0.7304, 0.1562, 0.6347], ["Be", 0.0849, 0.1381, 0.4524], ["Be", 0.2453, 0.3436, 0.3428], ["Be", 0.7256, 0.291, 0.6659], ["O", 0.2827, 0.8237, 0.8984], ["O", 0.8632, 0.2595, 0.4497], ["Be", 0.7394, 0.6385, 0.7504], ["Be", 0.0937, 0.1568, 0.6877], ["Be", 0.7719, 0.8021, 0.8172], ["O", 0.2652, 0.7108, 0.8117], ["O", 0.8055, 0.3751, 0.7991], ["O", 0.0359, 0.0931, 0.8998], ["Si", 0.9417, 0.9404, 0.6157], ["O", 0.9636, 0.9738, 0.5538], ["O", 0.8083, 0.0155, 0.3316], ["Be", 0.4213, 0.0051, 0.4278], ["O", 0.8547, 0.7419, 0.7824], ["O", 0.0062, 0.0648, 0.7384], ["O", 0.3163, 0.6278, 0.5721], ["Be", 0.7372, 0.2529, 0.5866], ["Be", 0.3388, 0.8721, 0.5181], ["O", 0.5971, 0.667, 0.8127], ["O", 0.521, 0.2353, 0.7984], ["O", 0.6732, 0.5403, 0.6509], ["O", 0.3777, 0.9933, 0.8185], ["O", 0.1702, 0.073, 0.474], ["Be", 0.191, 0.0069, 0.6594], ["O", 0.4529, 0.1255, 0.6014], ["Be", 0.7249, 0.2516, 0.4668], ["Be", 0.5505, 0.1179, 0.5094], ["Be", 0.2509, 0.4634, 0.721], ["Si", 0.9828, 0.6714, 0.4187], ["O", 0.0032, 0.385, 0.6099], ["Si", 0.3634, 0.136, 0.8231], ["Be", 0.1079, 0.6627, 0.804], ["O", 0.0769, 0.2153, 0.5003], ["Be", 0.561, 0.2476, 0.4174], ["Be", 0.1509, 0.9244, 0.4687], ["Be", 0.6611, 0.4737, 0.417], ["O", 0.0923, 0.2116, 0.3335], ["O", 0.8897, 0.8304, 0.2293], ["O", 0.5255, 0.011, 0.7333], ["O", 0.0537, 0.8976, 0.6359], ["O", 0.5612, 0.5394, 0.4446], ["Be", 0.5376, 0.7182, 0.3776], ["Be", 0.608, 0.9177, 0.5056], ["O", 0.5401, 0.7511, 0.3219], ["Be", 0.9684, 0.9278, 0.8966], ["O", 0.5678, 0.3607, 0.3756], ["Si", 0.9556, 0.8214, 0.2837], ["O", 0.3874, 0.1408, 0.4112], ["Be", 0.7642, 0.6376, 0.5366], ["O", 0.1859, 0.303, 0.7264], ["Be", 0.1161, 0.1117, 0.5313], ["O", 0.7645, 0.0267, 0.7023], ["O", 0.68, 0.3716, 0.4554], ["Be", 0.3676, 0.6443, 0.5162], ["O", 0.2894, 0.8592, 0.5754], ["O", 0.6692, 0.1094, 0.8173], ["Be", 0.1382, 0.8141, 0.8858], ["O", 0.5112, 0.9683, 0.5316], ["Be", 0.3095, 0.683, 0.7612], ["Be", 0.9676, 0.4051, 0.4646], ["O", 0.5221, 0.7599, 0.4842], ["Be", 0.1789, 0.0849, 0.8996], ["O", 0.7798, 0.3945, 0.6138], ["Be", 0.738, 0.5089, 0.5986], ["O", 0.0845, 0.9714, 0.3013], ["O", 0.076, 0.6277, 0.5564], ["Be", 0.6304, 0.0257, 0.6828], ["O", 0.819, 0.7807, 0.3224], ["O", 0.7804, 0.8257, 0.6313], ["O", 0.0838, 0.2466, 0.8186], ["O", 0.768, 0.9358, 0.7976], ["Be", 0.1537, 0.1208, 0.3135], ["Be", 0.6403, 0.7116, 0.4625], ["Be", 0.1213, 0.6202, 0.6991], ["Si", 0.1343, 0.189, 0.7734], ["O", 0.8518, 0.8068, 0.8684], ["Be", 0.4418, 0.9713, 0.5941], ["O", 0.2666, 0.7149, 0.3151], ["O", 0.1059, 0.9226, 0.9068], ["Be", 0.9043, 0.4437, 0.7513], ["O", 0.2565, 0.3948, 0.6161], ["O", 0.2826, 0.7593, 0.7145], ["Be", 0.8314, 0.9052, 0.5169], ["Be", 0.9532, 0.1103, 0.3619], ["O", 0.0349, 0.6248, 0.6509], ["O", 0.5799, 0.116, 0.4463], ["O", 0.6497, 0.6946, 0.7181], ["Be", 0.3823, 0.1705, 0.5619], ["Be", 0.9222, 0.7423, 0.8327], ["O", 0.3722, 0.5854, 0.7512], ["Be", 0.8714, 0.1232, 0.4612], ["Be", 0.3684, 0.5542, 0.6088], ["O", 0.8587, 0.3759, 0.699], ["O", 0.0184, 0.8015, 0.454], ["O", 0.7543, 0.7491, 0.5038], ["O", 0.105, 0.7192, 0.3744], ["Be", 0.7126, 0.8449, 0.3311], ["O", 0.2444, 0.1343, 0.7849], ["O", 0.2256, 0.1606, 0.6616], ["Be", 0.2305, 0.7035, 0.581], ["Be", 0.3746, 0.6612, 0.3132], ["Be", 0.6597, 0.9678, 0.821], ["Be", 0.6292, 0.426, 0.6939], ["Be", 0.534, 0.0857, 0.7888], ["Be", 0.0357, 0.4708, 0.5632], ["O", 0.2485, 0.1792, 0.5656], ["Be", 0.5274, 0.6439, 0.7583], ["Be", 0.1149, 0.7008, 0.3139], ["Be", 0.2457, 0.2514, 0.6148], ["Be", 0.7955, 0.25, 0.8289], ["O", 0.8945, 0.2435, 0.8749], ["O", 0.6858, 0.7723, 0.3994], ["Be", 0.8402, 0.0011, 0.7465], ["O", 0.8662, 0.6632, 0.5804], ["O", 0.327, 0.1713, 0.8781], ["O", 0.3043, 0.9555, 0.476], ["Be", 0.2715, 0.7754, 0.3692], ["O", 0.9988, 0.5557, 0.4522], ["O", 0.7695, 0.9979, 0.4972], ["O", 0.4894, 0.9274, 0.6471], ["O", 0.5086, 0.6431, 0.6314], ["O", 0.1723, 0.507, 0.6848], ["O", 0.652, 0.4793, 0.5456], ["Be", 0.6208, 0.3524, 0.5132], ["O", 0.0743, 0.4426, 0.5089], ["O", 0.3189, 0.0077, 0.6836], ["Si", 0.3975, 0.4918, 0.4357], ["O", 0.3209, 0.2357, 0.3197], ["Be", 0.1377, 0.4186, 0.6377], ["Be", 0.3621, 0.848, 0.8433], ["O", 0.0075, 0.7079, 0.2819], ["O", 0.3199, 0.4805, 0.4898], ["O", 0.667, 0.4785, 0.7486], ["H", 0.3892, 0.2613, 0.2931], ["H", 0.2104, 0.4618, 0.2893], ["H", 0.8075, 0.0561, 0.2994], ["H", 0.9315, 0.8138, 0.1999], ["H", 0.507, 0.7647, 0.845], ["H", 0.2777, 0.7434, 0.9149], ["H", 0.563, 0.5873, 0.8348], ["H", 0.8443, 0.2165, 0.9066]]}, "structure_after_r2scan": {"lattice_angstrom": [[10.97, 0.0, 0.0], [-5.485, 9.5, 0.0], [0.0, 0.0, 26.321]], "sites_fractional": [["W", 0.233, 0.7783, 0.0626], ["S", 0.8992, 0.4448, 0.0025], ["S", 0.8985, 0.4437, 0.122], ["W", 0.3995, 0.1113, 0.0622], ["S", 0.0654, 0.7758, 0.0032], ["S", 0.0654, 0.778, 0.122], ["W", 0.2322, 0.2784, 0.0621], ["S", 0.8984, 0.9429, 0.0022], ["S", 0.899, 0.9453, 0.1209], ["W", 0.3994, 0.6112, 0.0622], ["S", 0.0663, 0.2792, 0.0022], ["S", 0.0651, 0.2772, 0.1217], ["W", 0.5656, 0.9443, 0.062], ["S", 0.2324, 0.6114, 0.0029], ["S", 0.2327, 0.611, 0.122], ["W", 0.5656, 0.4441, 0.062], ["S", 0.2327, 0.1119, 0.0029], ["S", 0.2319, 0.111, 0.1216], ["W", 0.732, 0.7772, 0.0619], ["S", 0.3992, 0.4446, 0.0024], ["S", 0.3991, 0.4444, 0.1218], ["W", 0.8996, 0.1115, 0.0614], ["S", 0.5654, 0.7775, 0.0023], ["S", 0.5661, 0.778, 0.1217], ["W", 0.7324, 0.2779, 0.062], ["S", 0.3991, 0.945, 0.0027], ["S", 0.4, 0.9451, 0.122], ["W", 0.8985, 0.6104, 0.0625], ["S", 0.5655, 0.2776, 0.0023], ["S", 0.566, 0.2779, 0.1218], ["W", 0.0655, 0.944, 0.0618], ["S", 0.7325, 0.6105, 0.0024], ["S", 0.7315, 0.6107, 0.1218], ["W", 0.0655, 0.4444, 0.0624], ["S", 0.7321, 0.1112, 0.0021], ["S", 0.733, 0.1111, 0.1213], ["O", 0.687, 0.2282, 0.5296], ["Si", 0.6452, 0.6684, 0.6565], ["Be", 0.6598, 0.3568, 0.7845], ["O", 0.5682, 0.2599, 0.6829], ["O", 0.0383, 0.7105, 0.8455], ["O", 0.4471, 0.189, 0.5093], ["Be", 0.386, 0.734, 0.4429], ["O", 0.3865, 0.6081, 0.4047], ["Be", 0.9247, 0.4429, 0.6476], ["Be", 0.396, 0.2519, 0.3753], ["O", 0.5136, 0.8505, 0.8476], ["O", 0.2692, 0.6944, 0.4868], ["O", 0.9649, 0.086, 0.6404], ["Be", 0.1065, 0.5941, 0.4977], ["O", 0.3052, 0.3358, 0.398], ["O", 0.3874, 0.8452, 0.4034], ["Be", 0.3256, 0.1039, 0.4687], ["Be", 0.1517, 0.352, 0.5053], ["O", 0.8108, 0.5995, 0.3983], ["Be", 0.8321, 0.1006, 0.6553], ["Be", 0.992, 0.6639, 0.601], ["Be", 0.433, 0.1444, 0.6588], ["Si", 0.3833, 0.903, 0.6977], ["O", 0.0388, 0.5729, 0.7551], ["O", 0.282, 0.4688, 0.3105], ["Be", 0.7726, 0.7098, 0.3776], ["O", 0.9449, 0.0697, 0.4172], ["Be", 0.0071, 0.1923, 0.8667], ["O", 0.7217, 0.1439, 0.6351], ["Be", 0.0727, 0.1176, 0.4506], ["Be", 0.2331, 0.3251, 0.3425], ["Be", 0.7177, 0.2784, 0.6666], ["O", 0.2758, 0.8108, 0.9003], ["O", 0.8525, 0.241, 0.4487], ["Be", 0.7352, 0.6302, 0.7514], ["Be", 0.0902, 0.1469, 0.6878], ["Be", 0.7689, 0.7976, 0.8187], ["O", 0.2603, 0.7043, 0.8126], ["O", 0.8013, 0.3673, 0.7997], ["O", 0.0415, 0.0986, 0.8996], ["Si", 0.9338, 0.9288, 0.6165], ["O", 0.9549, 0.9595, 0.5542], ["O", 0.7922, 0.9974, 0.3288], ["Be", 0.4118, 0.9877, 0.4279], ["O", 0.8488, 0.7342, 0.7839], ["O", 0.0023, 0.0586, 0.7389], ["O", 0.3059, 0.6122, 0.5721], ["Be", 0.7275, 0.2392, 0.5869], ["Be", 0.3287, 0.8556, 0.5183], ["O", 0.593, 0.6606, 0.8143], ["O", 0.5168, 0.2266, 0.7976], ["O", 0.6652, 0.5293, 0.6513], ["O", 0.3725, 0.9869, 0.8208], ["O", 0.1589, 0.055, 0.4734], ["Be", 0.1826, 0.9939, 0.6606], ["O", 0.4391, 0.1111, 0.6015], ["Be", 0.7153, 0.2342, 0.4668], ["Be", 0.5398, 0.1014, 0.5097], ["Be", 0.2481, 0.4547, 0.7216], ["Si", 0.9715, 0.6554, 0.4194], ["O", 0.9968, 0.3711, 0.6106], ["Si", 0.3613, 0.1315, 0.8241], ["Be", 0.1029, 0.657, 0.8045], ["O", 0.0599, 0.1948, 0.4981], ["Be", 0.5509, 0.2311, 0.4175], ["Be", 0.14, 0.9059, 0.4703], ["Be", 0.6504, 0.4573, 0.417], ["O", 0.081, 0.1929, 0.3332], ["O", 0.8695, 0.8047, 0.2292], ["O", 0.5178, 0.9973, 0.7347], ["O", 0.0442, 0.8866, 0.638], ["O", 0.5483, 0.5176, 0.4453], ["Be", 0.5332, 0.7076, 0.3783], ["Be", 0.5973, 0.8995, 0.5062], ["O", 0.5313, 0.7361, 0.3218], ["Be", 0.9756, 0.9336, 0.8954], ["O", 0.5585, 0.3425, 0.3755], ["Si", 0.9418, 0.8028, 0.2831], ["O", 0.3768, 0.123, 0.4107], ["Be", 0.7526, 0.6211, 0.5374], ["O", 0.1885, 0.2945, 0.7256], ["Be", 0.1036, 0.095, 0.5309], ["O", 0.7576, 0.0151, 0.7026], ["O", 0.6717, 0.356, 0.4553], ["Be", 0.3554, 0.6264, 0.516], ["O", 0.2777, 0.8429, 0.5755], ["O", 0.6632, 0.1015, 0.8182], ["Be", 0.1387, 0.814, 0.8858], ["O", 0.5004, 0.9517, 0.5314], ["Be", 0.303, 0.6728, 0.7625], ["Be", 0.9568, 0.3866, 0.4637], ["O", 0.5098, 0.7418, 0.4846], ["Be", 0.1849, 0.091, 0.9], ["O", 0.773, 0.3821, 0.6138], ["Be", 0.7285, 0.4948, 0.5992], ["O", 0.0708, 0.9542, 0.299], ["O", 0.0653, 0.6102, 0.5555], ["Be", 0.6224, 0.0123, 0.6839], ["O", 0.8067, 0.768, 0.3225], ["O", 0.7715, 0.8137, 0.6308], ["O", 0.0828, 0.2471, 0.8173], ["O", 0.7637, 0.9298, 0.7983], ["Be", 0.1425, 0.1038, 0.3119], ["Be", 0.6294, 0.6935, 0.4632], ["Be", 0.1152, 0.6091, 0.6994], ["Si", 0.1316, 0.1833, 0.7735], ["O", 0.855, 0.81, 0.8694], ["Be", 0.4285, 0.9567, 0.5953], ["O", 0.2536, 0.6957, 0.3168], ["O", 0.1133, 0.9286, 0.9058], ["Be", 0.8988, 0.4353, 0.7519], ["O", 0.2494, 0.3824, 0.6167], ["O", 0.2756, 0.7474, 0.7153], ["Be", 0.8206, 0.8881, 0.5182], ["Be", 0.94, 0.0899, 0.3603], ["O", 0.0286, 0.6113, 0.6503], ["O", 0.5701, 0.1, 0.4461], ["O", 0.6438, 0.6849, 0.719], ["Be", 0.3718, 0.1581, 0.5614], ["Be", 0.9203, 0.7402, 0.8338], ["O", 0.3675, 0.5768, 0.7525], ["Be", 0.8645, 0.1067, 0.4622], ["Be", 0.3607, 0.5418, 0.6095], ["O", 0.8514, 0.3641, 0.6996], ["O", 0.0072, 0.7796, 0.4578], ["O", 0.7424, 0.7321, 0.505], ["O", 0.0951, 0.7111, 0.3751], ["Be", 0.7004, 0.8308, 0.3219], ["O", 0.2386, 0.1258, 0.7867], ["O", 0.2205, 0.1486, 0.6607], ["Be", 0.2194, 0.6873, 0.5815], ["Be", 0.3626, 0.6423, 0.3153], ["Be", 0.6545, 0.9603, 0.8218], ["Be", 0.6218, 0.4155, 0.6946], ["Be", 0.5278, 0.0766, 0.7897], ["Be", 0.0268, 0.4536, 0.5632], ["O", 0.2379, 0.1681, 0.5641], ["Be", 0.5231, 0.6363, 0.76], ["Be", 0.1029, 0.6849, 0.315], ["Be", 0.2371, 0.2389, 0.6141], ["Be", 0.7903, 0.2419, 0.8296], ["O", 0.8891, 0.2347, 0.8747], ["O", 0.6738, 0.7521, 0.4035], ["Be", 0.8357, 0.9932, 0.7471], ["O", 0.8568, 0.6479, 0.5802], ["O", 0.3334, 0.1773, 0.8786], ["O", 0.2942, 0.9384, 0.4759], ["Be", 0.26, 0.7605, 0.37], ["O", 0.9898, 0.5366, 0.45], ["O", 0.759, 0.9808, 0.4979], ["O", 0.4798, 0.916, 0.6479], ["O", 0.5007, 0.6329, 0.6323], ["O", 0.1667, 0.4958, 0.6856], ["O", 0.6401, 0.4623, 0.5464], ["Be", 0.612, 0.3378, 0.5132], ["O", 0.0614, 0.4233, 0.5087], ["O", 0.3112, 0.9965, 0.6853], ["Si", 0.3865, 0.4735, 0.4349], ["O", 0.3103, 0.2163, 0.3189], ["Be", 0.131, 0.4057, 0.6388], ["Be", 0.3581, 0.8414, 0.8447], ["O", 0.9932, 0.6889, 0.283], ["O", 0.3058, 0.4613, 0.4885], ["O", 0.6631, 0.4701, 0.7489], ["H", 0.3765, 0.2406, 0.2915], ["H", 0.2094, 0.4433, 0.2852], ["H", 0.7447, 0.0484, 0.3205], ["H", 0.9169, 0.8001, 0.1992], ["H", 0.5022, 0.7575, 0.8459], ["H", 0.2556, 0.717, 0.9087], ["H", 0.5559, 0.5834, 0.8379], ["H", 0.8338, 0.1953, 0.905]]}, "definitions": "The barrier for holes is the channel's valence edge less the insulator's, and that for electrons is the insulator's conduction edge less the channel's. By our own rule, the glass's valence edge passes over one filled level for every 20 anions, which in oxides usually puts it 0.2 to 0.7 eV under the highest, and with nitrogen can put it further. Its conduction edge passes over up to as many empty levels that are spread over fewer than ten atoms.", "run_times": ["r²SCAN and HSE06 on the channel in our DFT code, 2 runs (3 to 12 atoms): 22 to 28 s each on 16 vCPUs (AMD EPYC, Intel Xeon).", "melt, quench and vibrations of the glass with PET-MAD, 6 runs (145 atoms): 2,583 to 5,007 s each on 4 vCPUs (AMD EPYC).", "r²SCAN relaxation of the glass in our DFT code, 6 runs (145 atoms): 66 to 202 s each on 16 vCPUs (AMD EPYC).", "levels of the glass in our DFT code, once with HSE06 and twice with dielectric-dependent PBE0, 6 runs (145 atoms): 202 to 421 s each on 16 vCPUs (AMD EPYC, Intel Xeon).", "melt and quench of the film with PET-MAD, 16 runs (172 atoms): 2,074 to 4,682 s each on 4 vCPUs (AMD EPYC).", "relaxation of the sheet on the film with PET-MAD and D3, 16 runs (208 atoms): 339 to 946 s each on 4 vCPUs (AMD EPYC).", "r²SCAN+rVV10 relaxation of the stack in our DFT code, 16 runs (208 atoms): 47 to 109 s each on 16 vCPUs (AMD EPYC, Intel Xeon)."]}